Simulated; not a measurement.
{"formula": "K2MnVF6", "space_group": "Fm-3m", "property": "electric field gradients and quadrupole couplings", "method": {"name": "r²SCAN+U (U = 1.7 eV on Mn and 1 eV on V)", "program": "dft", "known_error": "In our tests on 74 crystals, none a known magnet or with a U, 83 quadrupole couplings lay typically 10% from the measured ones, but small ones can be far off, and in four salts with nearly degenerate d orbitals Fe's Mössbauer splittings were mostly 1.6 to 3 times too large."}, "notes": ["The gradients are for atoms at rest. Vzz is the tensor's principal value of largest size.", "The gradients are those of the magnetic state, whose order, uneven filling of the orbitals or slight distortion can give a site a gradient or an asymmetry that the structure's symmetry forbids. Where it makes a site's atoms differ, the largest is given.", "The remaining notes are on the crystal's structure and ground state.", "In our tests on five chlorides and bromides, the gap in r²SCAN with a U was up to 1.5 eV too narrow. We have tested no fluoride, whose gap may be several eV too narrow.", "r²SCAN+U can choose the wrong magnetic order, or give one to a crystal that really has none."], "values": {"sites": {"K": {"Vzz_1e21_V_per_m2": 0.0}, "Mn": {"Vzz_1e21_V_per_m2": 0.0}, "V": {"Vzz_1e21_V_per_m2": 0.0}, "F": {"Vzz_1e21_V_per_m2": 6.15, "asymmetry": 0.0, "Vzz_axis": "along ⟨100⟩ (along its bonds to Mn and V)"}}}, "structure": {"cell": {"a": 8.321}, "sites": [["K", "8c", 0.25, 0.25, 0.25], ["Mn", "4a", 0, 0, 0], ["V", "4b", 0.5, 0.5, 0.5], ["F", "24e", 0.2516, 0, 0]], "relaxed_in": "r²SCAN+U (U = 1.7 eV on Mn and 1 eV on V)", "starting_structure": "a calculated one from the Alexandria database"}, "ground_state": {"method": "r²SCAN+U", "program": "dft", "energy_above_hull_meV_per_atom": 3, "magnetic_order": "ferrimagnetic"}, "notes_on_the_results": {"notes": ["Among the atoms of F, Vzz lies along 3 different directions.", "By Löwdin's projections, F's p orbital along the axis of Vzz holds 1.86 electrons, and the two across it 1.95 each on average. These counts move charge from anions to cations, so they compare only between sites with like neighbours, and to about 0.03 electron. In our tests an imbalance of under 0.2 electron followed the gradient poorly."]}, "run_times": {"this_property": ["r²SCAN+U single point with electric field gradients (10 atoms, 432 k-points, spin-polarised): 19 s on 4 vCPUs (Intel Xeon).", "r²SCAN+U single point (10 atoms, 432 k-points, spin-polarised): 20 s on 4 vCPUs (Intel Xeon).", "Together these used 2.6 vCPU-minutes."]}}